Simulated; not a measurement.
{"formula": "Ni6Pt2Ge", "space_group": "C2/m", "property": "magnetic ground state among collinear orders", "method": {"name": "r²SCAN", "program": "dft", "known_error": "On metals of V to Ni other than oxides and halides in our tests, it told rightly whether a magnet has a net moment or is an antiferromagnet in 82 of 96, made strong magnets' net moments 14% too large on average, and gave moments to 13 of 22 that have no magnetic order. Its competing phases and elements may have used any of our builds. Put on one zero, their energies agreed within 0.13 meV per atom in nine of ten, but about one magnetic run in fifty ended in another state."}, "notes": ["The moments are spins alone, and a site's is that within a sphere whose radius is about 0.4 of its atom's shortest bond.", "A label such as Ni1 counts that element's sites, in the structure's order.", "The values with spin–orbit coupling rest on a further run, with no atom moved and the spins started along c. All the others leave it out.", "Moments that are too large can reverse the polarisation's sign, as they do in iron.", "In our tests r²SCAN made most magnetic metals' net moments too large, a few by over half. A weak moment can be several times too large, and even a large one may not be real."], "caution": "Some of these results are doubtful; see the notes after them.", "values": {"magnetic_order": "ferromagnetic", "kind_of_order_is_decided_in_this_method": true, "net_moment_μB_per_formula_unit": 3.83, "magnetisation_T": 0.41, "site_moments_μB": {"Ni1": 0.72, "Ni2": 0.61, "Ni3": 0.51, "Pt": 0.26}, "spin_polarisation_at_fermi_level_percent": -57, "with_spin_orbit": {"sizes_of_spin_moments_μB": {"Ni": {"from": 0.51, "to": 0.7}, "Pt": 0.24}, "net_spin_moment_μB_per_formula_unit": 3.75}, "without_it_on_the_same_k_points": {"sizes_of_spin_moments_μB": {"Ni": {"from": 0.53, "to": 0.73}, "Pt": 0.25}, "net_spin_moment_μB_per_formula_unit": 3.9}, "list_of_orders": [{"order": "parallel spins", "energy_meV_per_magnetic_atom": 0}, {"order": "spins opposed in none of the Ni2–Ni3 pairs at 2.44 Å, none of the Ni2–Ni2 pairs at 2.48 Å, all of the Ni1–Ni1 pairs at 2.86 Å and none of the Ni1–Ni2 pairs at 4.29 Å (0.1 μB on Pt)", "energy_meV_per_magnetic_atom": 13.5}, {"order": "spins opposed in all of the Ni2–Ni3 pairs at 2.44 Å, all of the Ni2–Ni2 pairs at 2.48 Å, none of the Pt–Pt pairs at 2.73 Å, none of the Ni1–Ni1 pairs at 2.86 Å and all of the Ni1–Ni2 pairs at 4.29 Å", "energy_meV_per_magnetic_atom": 15.7}]}, "structure": {"cell": {"a": 10.806, "b": 2.677, "c": 7.72, "beta": 104.57}, "sites": [["Ni", "4i", -0.0004, 0, 0.6849], ["Ni", "4i", 0.3331, 0, 0.1036], ["Ni", "4i", 0.3362, 0, 0.7886], ["Pt", "4i", 0.3415, 0, 0.4406], ["Ge", "2a", 0, 0, 0]], "relaxed_in": "r²SCAN", "starting_structure": "a calculated one from the Alexandria database"}, "ground_state": {"method": "r²SCAN", "program": "dft", "energy_above_hull_meV_per_atom": 82}, "notes_on_the_results": {"notes": ["By their coarse meshes of k-points, the list's energies can be several meV off.", "The polarisation is averaged over about 0.1 eV, and is negative since it favours the minority spin.", "This is the lowest state found from 41 collinear starts. The list's distances and energies, per Ni, are from rougher runs with fewer k-points, on the structure relaxed from parallel spins. With the two compared states relaxed and with the full k-points, the best other state lies 13.0 meV per Ni higher. The list leaves out further states, from +17.1 up."]}}